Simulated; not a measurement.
{"formula": "Ce4ReBr5", "space_group": "C2/m", "property": "plasma frequency and Fermi velocity", "method": {"name": "r²SCAN+U (U = 1 eV on Ce)", "program": "The DFT code and BoltzTraP2 26.3.1", "known_error": "In our tests on 28 metals, its plasma frequencies missed the measured ones by 13% in the median and were mostly too high, most of all in the magnets Fe and FeSn, at 1.7 and 2.6 times the measured."}, "notes": ["BoltzTraP2 interpolated the bands from 919 irreducible k-points. The sums over the Fermi surface are at 300 K, without spin–orbit coupling. The plasma frequency is Drude's, unscreened. All electrons are taken to have one mean free path λ, which isn't calculated. Correlations that make electrons heavier are left out.", "These figures depend on the U, and this method can leave a real Mott insulator metallic.", "These are the figures of the magnetic order that is given, and can change much with that order.", "Where Ce's 4f states lie at the Fermi level, their correlation can make the real velocity and plasma frequency far lower.", "The remaining notes are on the crystal's structure and ground state.", "r²SCAN+U can choose the wrong magnetic order, or give one to a crystal that really has none."], "caution": "Some of these results are doubtful; see the notes after them.", "structure": {"cell": {"a": 18.683, "b": 4.275, "c": 9.052, "beta": 106.24}, "sites": [["Ce", "4i", 0.1449, 0, 0.08], ["Ce", "4i", 0.4964, 0, 0.7674], ["Re", "2a", 0, 0, 0], ["Br", "2c", 0, 0, 0.5], ["Br", "4i", 0.3311, 0, 0.1507], ["Br", "4i", 0.3277, 0, 0.67]], "relaxed_in": "r²SCAN+U (U = 1 eV on Ce)", "starting_structure": "a calculated one from the Alexandria database"}, "values": {"plasma_frequency_eV": 1.29, "rms_fermi_velocity_1e5_m_per_s": 2.49, "resistivity_times_mean_free_path_1e-16_ohm_m2": 80.5, "lowest_plasma_frequency_eV": 0.24, "highest_plasma_frequency_eV": 2.03, "resistivity_times_mean_free_path_along_best_axis_1e-16_ohm_m2": 34.7, "resistivity_times_mean_free_path_along_worst_axis_1e-16_ohm_m2": null, "spin_polarisation_of_current_percent": -37}, "ground_state": {"method": "r²SCAN+U", "program": "dft", "energy_above_hull_meV_per_atom": 0, "magnetic_order": "ferromagnetic", "kind_of_order_is_decided_in_this_method": false}, "notes_on_the_results": {"notes": ["The plasma frequency is 2.03 eV along b, 0.89 along c and 0.24 normal to the bc plane, with a root mean square of 1.29.", "The resistivity times λ is 34.7 × 10⁻¹⁶ Ω m² along b, 135 at 2° from c and 1000 at 2° from the normal to the bc plane, with a harmonic mean of 80.5. A product of over 999 isn't given as a value, since it is only rough, and the k-mesh's noise can make it far too low.", "The mean plasma frequency is 0.72 eV for the majority spin and 1.06 eV for the minority spin, which add in squares. In these sums the two spins have 0.16 and 0.19 states per eV and atom, with root-mean-square velocities of 2.05 and 2.81 × 10⁵ m/s. With one relaxation time, the current's spin polarisation is 37%, in favour of the minority spin.", "The remaining notes are on the crystal's structure and ground state.", "The lowest calculated mixture of competing phases rests on the fitted energy of Ce, with which that metal's compounds are usually off by 0.1 eV for each of its atoms, and seldom by over 0.3. Alloys and other metal-rich compounds of Ce are left out in r²SCAN+U, and one of them might lower the mixture.", "The magnetic order is undecided, since the lowest states are too close to rank with confidence.", "An order of the f orbitals shifts atoms by up to 0.02 Å, which is averaged out in the structure that is given.", "The crystal comes out as a metal with its U, which suits insulators: a U favours moments, and an order of charges or orbitals that would open a gap can be missed."]}, "run_times": {"this_property": ["r²SCAN+U single point with band energies, with its SCF unconverged, 5 runs (10 atoms, 360 k-points, spin-polarised): from 4.9 min (bands at 133 k-points) to 23 min (bands at 320 k-points) on 16 vCPUs, summing to 74 min.", "r²SCAN+U single point with band energies, 5 runs (10 atoms, 360 k-points, spin-polarised): from 3.9 min (bands at 919 k-points) to 11 min (bands at 133 k-points) on 16 vCPUs, summing to 42 min.", "BoltzTraP2, band interpolation and Boltzmann transport, 3 runs (10 atoms, 5 bands): from 2 s (314 irreducible k-points) to 4 s (919 irreducible k-points) on 4 vCPUs (Intel Xeon), summing to 9 s.", "Together these used 31 vCPU-hours."]}}